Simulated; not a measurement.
{"formula": "ZnSe", "space_group": "R3m", "property": "effective masses", "method": {"name": "r²SCAN without spin–orbit coupling or phonons, as the bare bands' conductivity masses, averaged over each edge's carriers at 300 K", "program": "The DFT code and BoltzTraP2 26.3.1", "known_error": "In our tests against HSE06 with spin–orbit coupling, r²SCAN's mean masses were 8% off for the electrons of 12 semiconductors and 13% off for the holes of nine, which were mostly too light."}, "notes": ["A carrier's mass is the harmonic mean over directions.", "The distance to the next band is the least at one k-point, among the states within 0.1 eV of the edge.", "Spin–orbit coupling splits a degenerate valence top, and can make the holes' density-of-states mass lighter.", "The remaining notes are on the crystal's structure and ground state.", "The gap in r²SCAN is typically 20 to 30% too narrow, by our tests."], "structure": {"cell": {"a": 4.003, "c": 39.346}, "sites": [["Zn", "3a", 0, 0, 0], ["Zn", "3a", 0, 0, 0.1668], ["Zn", "3a", 0, 0, 0.4166], ["Zn", "3a", 0, 0, 0.5835], ["Se", "3a", 0, 0, 0.0624], ["Se", "3a", 0, 0, 0.2293], ["Se", "3a", 0, 0, 0.4791], ["Se", "3a", 0, 0, 0.6459]], "relaxed_in": "r²SCAN", "starting_structure": "a calculated one from the Alexandria database"}, "values": {"electron_mass_mₑ": 0.13, "electron_masses_by_direction_mₑ": {"in the ab plane": 0.14, "along c": 0.13}, "electron_density_of_states_mass_mₑ": 0.13, "effective_density_of_conduction_states_at_300_K_per_cm3": 1.2e+18, "conduction_bottom_at": "Γ", "distance_to_the_next_conduction_band_eV": 0.95, "hole_mass_mₑ": 0.87, "hole_masses_by_direction_mₑ": {"in the ab plane": 0.76, "along c": 1.2}, "hole_density_of_states_mass_mₑ": 1.6, "effective_density_of_valence_states_at_300_K_per_cm3": 4.9e+19, "valence_top_at": "Γ", "distance_to_the_next_valence_band_eV": 0.0}, "measured": ["Measured on ZnSe (zincblende, F-43m): electron mass 0.14 m_e (300 K).", "Measured on ZnSe (phase not stated): electron mass 0.17 m_e (300 K, zincblende and wurtzite not distinguished).", "Measured on ZnSe (F-43m): electron mass 0.16 m_e (298 K, density-of-states).", "Measured on ZnSe (cubic, F-43m): electron mass 0.16 m_e.", "Measured on ZnSe (zincblende, F-43m): electron mass 0.14 m_e.", "Measured on ZnSe (F-43m): electron mass 0.14 m_e (298 K).", "Measured on ZnSe (F-43m): electron mass 0.134 m_e.", "Measured on ZnSe (F-43m): electron mass 0.13 m_e.", "Measured on ZnSe (phase not stated): hole mass 0.6 m_e (300 K, zincblende and wurtzite not distinguished).", "Measured on ZnSe (zincblende, F-43m): hole mass 0.6 m_e.", "Measured on ZnSe (F-43m): hole mass 0.6 m_e (density-of-states).", "Measured on ZnSe (zincblende, F-43m): hole mass 0.6 m_e (300 K)."], "ground_state": {"method": "r²SCAN", "program": "dft", "energy_above_hull_meV_per_atom": 0, "magnetic_order": "none"}, "notes_on_the_results": {"notes": ["Two bands meet at the valence top, to within 5 meV."]}, "run_times": {"this_property": ["r²SCAN single point with band energies, 4 runs (8 atoms, 64 k-points): from 12 s (bands at 48 k-points) to 26 s (bands at 122 k-points) on 4 vCPUs (AMD EPYC), summing to 85 s.", "r²SCAN single point with band energies, 2 runs (8 atoms, 64 k-points, bands at 320 k-points): 15 to 16 s each on 16 vCPUs (AMD EPYC).", "BoltzTraP2, band interpolation and Boltzmann transport (8 atoms, 8 bands, 377 irreducible k-points): 29 s on 4 vCPUs (AMD EPYC).", "Together these used 16 vCPU-minutes."]}}